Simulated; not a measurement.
{"formula": "RbBiAuCl6", "space_group": "C2", "property": "relaxed structure and formation energy", "method": {"name": "r²SCAN+rVV10", "program": "dft"}, "notes": ["A learned potential took the relaxation's first steps, and DFT finished it. No distortion of lower symmetry was looked for, except any that an order of spins or orbitals brings, so the crystal may be unstable against one.", "The values with spin–orbit coupling rest on a further run, with no atom moved and the spins started along c. All the others leave it out. In our tests on four compounds of Pb, formation energies lay 0.12 eV per atom below measured enthalpies on average without the coupling, and 0.03 below with it.", "The hull is built from a list of measured and predicted phases of these elements, in the same method. Most of those were relaxed by a learned potential and then loosely by DFT, which in a few left the potential's cell as it was.", "In our tests the cohesive energies of 22 transition metals missed by 0.4 eV per atom on average, and a compound carries its elements' errors in proportion.", "Without spin–orbit coupling, which lowers free atoms of Tl, Pb, Bi and Po, the cohesive energy is too high.", "A label such as Cl1 counts that element's sites, in the structure's order.", "The formation energy is relative to bcc Rb, rhombohedral Bi, fcc Au and Cl₂ molecules.", "Our list of phases has no other structure of this formula, so none was compared.", "Its gap is called direct or indirect in the zone of the magnetic cell, which is twice as large as the crystal's primitive cell and folds its bands.", "Without a U, the gap in r²SCAN+rVV10 of a compound with moments on an open d shell can be several times too narrow.", "r²SCAN+rVV10 can choose the wrong magnetic order, or give one to a crystal that really has none."], "values": {"formation_energy_eV_per_atom": -1.161, "energy_above_hull_meV_per_atom": 98, "cohesive_energy_eV_per_atom": 2.83, "band_gap_eV": 0.79, "gap_is_direct": false, "least_direct_gap_eV": 0.89, "density_g_per_cm3": 4.03, "volume_Å3_per_atom": 32.24, "magnetic_order": "antiferromagnetic", "kind_of_order_is_decided_in_this_method": true, "net_moment_μB_per_formula_unit": 0.0, "formation_energy_with_spin_orbit_eV_per_atom": -1.112, "band_gap_with_spin_orbit_eV": 0.75, "dimensions_of_bonding": 3, "is_polar": true, "nearest_neighbours_Å": {"Au–Cl": 2.43, "Bi–Cl": 2.59, "Rb–Cl": 3.21}, "neighbours": {"Rb": "6 Cl (2 at 3.21, 2 at 3.23 and 2 at 3.27 Å) [RbCl₆ octahedron, angles 79 to 117°]", "Bi": "6 Cl (2 at 2.59, 2 at 2.77 and 2 at 2.85 Å) [BiCl₆ octahedron, uneven bonds, angles 75 to 107°]", "Au": "6 Cl (2 at 2.43, 2 at 2.45 and 2 at 3.22 Å) [AuCl₄ square]", "Cl1": "1 Au at 2.43 Å, 1 Bi at 2.85 Å (Au–Cl–Bi 97°) and 1 Rb at 3.21 Å", "Cl2": "1 Bi at 2.59 Å, 1 Au at 3.22 Å and 1 Rb at 3.27 Å", "Cl3": "1 Au at 2.45 Å, 1 Bi at 2.77 Å (Au–Cl–Bi 102°) and 1 Rb at 3.23 Å"}, "shortest_distances_of_other_pairs_Å": {"Bi–Au": 3.98}, "lowest_mixture_of_other_formulas": [{"formula": "RbBi2Cl7", "space_group": "P-1", "share_of_atoms": 0.494, "formation_energy_eV_per_atom": -1.485, "structure_is_by_analogy": true}, {"formula": "RbAuCl4", "space_group": "C2/c", "share_of_atoms": 0.37, "formation_energy_eV_per_atom": -1.184, "structure_is_from": "the Materials Project"}, {"formula": "BiAuCl6", "space_group": "P-1", "share_of_atoms": 0.099, "formation_energy_eV_per_atom": -0.878, "structure_is_from": "the Materials Project"}, {"formula": "Au", "share_of_atoms": 0.037}], "energy_above_that_mixture_meV_per_atom": 98}, "structure": {"cell": {"a": 7.408, "b": 11.355, "c": 6.95, "beta": 96.92}, "sites": [["Rb", "2a", 0, 0, 0], ["Bi", "2b", 0, 0.3494, 0.5], ["Au", "2b", 0, 0.6995, 0.5], ["Cl", "4c", 0.1263, 0.5491, 0.7265], ["Cl", "4c", 0.1696, 0.2129, 0.7604], ["Cl", "4c", 0.187, 0.8504, 0.681]], "relaxed_in": "r²SCAN+rVV10", "before_relaxation": {"source": "a calculated one from the Alexandria database", "space_group": "C2", "cell": {"a": 7.554, "b": 11.772, "c": 7.258, "beta": 95.76}, "sites": [["Rb", "2a", 0, 0, 0], ["Bi", "2b", 0, 0.3419, 0.5], ["Au", "2b", 0, 0.6878, 0.5], ["Cl", "4c", 0.1275, 0.539, 0.7117], ["Cl", "4c", 0.1557, 0.2083, 0.751], ["Cl", "4c", 0.1838, 0.8354, 0.6728]]}}, "notes_on_the_results": {"notes": ["Through its 6 Cl, Bi shares edges with 3 Au. Through its 6 Cl, Au shares edges with 3 Bi. That count leaves out Rb.", "Spin–orbit coupling changes the gap by at most a third, and on average narrows the direct gaps by under a third of the least one, so the bands are taken not to be inverted by it."], "on_the_method": {"known_error": "On compounds with a large volume per atom in our tests, it missed measured formation enthalpies by 0.06 eV per atom and volumes by 1.7% on average. Its competing phases and elements may have used any of our builds. Put on one zero, their energies agreed within 0.13 meV per atom in nine of ten, but about one magnetic run in fifty ended in another state."}}, "run_times": {"relaxation_and_ground_state": ["The learned potential PET-MAD, first guess at the structure, which DFT may not use (9 atoms): 11 s on 4 vCPUs (Intel Xeon).", "r²SCAN+rVV10 single point, 2 runs (9 atoms): 20 s (72 k-points, light settings) and 27 s (36 k-points, spin-polarised) on 4 vCPUs (Intel Xeon).", "r²SCAN+rVV10 single point, 14 runs (spin-polarised): from 6 s (9 atoms, 96 k-points, light settings) to 61 s (9 atoms, 192 k-points) on 16 vCPUs, summing to 5.0 min.", "r²SCAN+rVV10 relaxation (9 atoms, 63 k-points, spin-polarised, 8 steps): 22 s on 16 vCPUs (Intel Xeon).", "r²SCAN+rVV10 single point with band energies, 3 runs (18 atoms, spin-polarised): from 26 s (24 k-points, bands at 14 k-points) to 5.1 min (90 k-points, bands at 53 k-points) on 16 vCPUs (Intel Xeon), summing to 8.0 min.", "r²SCAN+rVV10+SOC single point with band energies, 2 runs (18 atoms, 24 k-points): 24 s (bands at 14 k-points) and 1.7 min (with a search for the band edges over many further k-points) on 16 vCPUs.", "Together these used 4.2 vCPU-hours."]}}